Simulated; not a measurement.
{"formula": "TiO(SO4)", "space_group": "C2/c", "property": "surface energy and band edges", "of": {"face": "(0 1 0)", "termination": "2 O, with 2 O at 0.53 Å and Ti at 0.79 Å beneath it as cut"}, "method": {"name": "r²SCAN on a slab, with HSE06 for the band edges that are marked so", "program": "dft", "known_error": "In our tests on ten faces, ionisation energies were on average 0.4 eV off in HSE06 and 0.8 in r²SCAN, and up to 1.1 and 1.7 too low (MgO), and seven faces' affinities 0.3 and 0.4 eV off on average, and up to 0.9 and 1.2; the surface energy is untested."}, "notes": ["The band edges are the crystal's own, and leave out the face's states in the gap.", "The cut breaks 8.2 Ti–O (2.15 Å) bonds per nm², for the two new faces together.", "The slab is bare and stoichiometric. A learned potential (PET-OMat) chose its cut and starting positions, from which r²SCAN relaxed it, with its middle held. A reconstruction may have been missed.", "The remaining notes are on the crystal's structure and ground state.", "In a wide-gap oxide of Ti, V, Nb, Ta, Mo or W, the gap in r²SCAN is typically 0 to 15% below the measured edge of absorption, by our tests."], "caution": "Some of these results are doubtful; see the notes after them.", "values": {"surface_energy_J_per_m2": 0.58, "ionisation_energy_eV": 8.49, "electron_affinity_eV": 5.41, "ionisation_energy_hse06_eV": 9.34, "electron_affinity_hse06_eV": 5.03, "gap_at_face_eV": 2.91, "filled_surface_states_above_valence_top_eV": 0.18, "tensile_surface_stress_averaged_over_directions_N_per_m": 0.0, "outer_atoms_move_out_from_slab_middle_A": {"O": 0.13}}, "structure": {"cell": {"a": 5.145, "b": 13.783, "c": 9.489, "beta": 89.94}, "sites": [["Ti", "4c", 0.25, 0.25, 0], ["Ti", "4e", 0, 0.0887, 0.25], ["S", "8f", 0.2499, 0.3919, 0.4331], ["O", "8f", 0.0092, 0.3481, 0.0851], ["O", "8f", 0.0515, 0.1851, 0.5912], ["O", "8f", 0.201, 0.1709, 0.1566], ["O", "8f", 0.2219, 0.0313, 0.6698], ["O", "8f", 0.2268, 0.0699, 0.4216]], "relaxed_in": "r²SCAN", "starting_structure": "a calculated one from the Materials Project", "slab": {"atoms": 84, "thickness_A": 20.7, "surface_cell": {"a": 5.15, "b": 9.49, "gamma": 90.1}}}, "ground_state": {"method": "r²SCAN", "program": "dft", "energy_above_hull_meV_per_atom": 0, "magnetic_order": "none"}, "notes_on_the_results": {"notes": ["The surface stress isn't converged with thickness: a thinner slab gives -0.2 N/m."]}, "run_times": {"this_property": ["The learned potential PET-OMat, first guess at the structure, which DFT may not use (28 atoms): 16 s on 4 vCPUs (AMD EPYC).", "The learned potential PET-OMat, screening and relaxations of candidate slabs, 4 runs: from 5.5 min (at most 128 atoms, 1 face) to 12 min (at most 128 atoms, 13 faces) on 16 vCPUs, summing to 31 min.", "r²SCAN relaxation in a fixed cell (56 atoms, 8 k-points, cell with vacuum, 7 steps): 4 s on one H100 GPU.", "r²SCAN relaxation in a fixed cell, 5 runs (cell with vacuum): from 31 s (56 atoms, 12 k-points, 8 steps) to 76 s (84 atoms, 8 k-points, 9 steps) on 16 vCPUs, summing to 4.5 min.", "r²SCAN single point, 11 runs (cell with vacuum): from 7 s (56 atoms, 6 k-points) to 54 s (84 atoms, 8 k-points) on 16 vCPUs, summing to 5.1 min.", "r²SCAN single point, 3 runs (28 atoms): from 18 s (40 k-points) to 28 s (36 k-points) on 4 vCPUs, summing to 72 s.", "r²SCAN single point with band energies, 3 runs (84 atoms, cell with vacuum): from 72 s (12 k-points, bands at 22 k-points) to 1.9 min (12 k-points, bands at 29 k-points) on 16 vCPUs, summing to 4.8 min.", "r²SCAN single point with band energies, 2 runs (28 atoms, 24 k-points, bands at 1 k-point): 10 s each on 4 vCPUs (AMD EPYC).", "HSE06 single point with band energies (28 atoms, 24 k-points, bands at 3 k-points): 32 s on 16 vCPUs (AMD EPYC).", "HSE06 single point, 3 runs (56 atoms, cell with vacuum): from 57 s (3 k-points) to 74 s (6 k-points) on 16 vCPUs (AMD EPYC), summing to 3.3 min.", "Together these used 13 vCPU-hours and 4 s of an H100.", "These runs were for 3 cuts of its faces together."]}}